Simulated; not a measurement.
{"formula": "CaLaNi2Sb2", "space_group": "P6_3/mmc", "property": "Mössbauer parameters", "of": {"nucleus": "121Sb"}, "method": {"name": "r²SCAN", "program": "dft", "known_error": "In our tests its isomer shifts missed 16 measured ones by 0.5 mm/s on average, and its quadrupole couplings missed 83 measured ones of various elements, three of them Sb's, by 10% in the median."}, "notes": ["The parameters are for atoms at rest. Velocities are for the γ ray of 37.13 keV. The coupling is eQVzz, for the ground level's tabulated quadrupole moment Q of −543 mb (Stone, IAEA, INDC(NDS)-0833, 2021).", "The isomer shift is against InSb, from the density at the nucleus by a straight line that is fitted to the measured shifts of 16 sites. In our tests that line put InSb itself at +0.47 mm/s, and not at zero. How well it ranks similar crystals hasn't been tested.", "Spin–orbit coupling is left out, which can move the gradients at and beside Sb. In our tests it moved some heavy elements' by next to nothing, and Bi's in Bi₂Se₃ by over half."], "values": {"sites": {"Sb": {"isomer_shift_mm_per_s": 2.07, "quadrupole_coupling_mm_per_s": 1.4, "Vzz_1e21_V_per_m2": -3.2, "asymmetry": 0, "Vzz_axis": "along c"}}}, "structure": {"cell": {"a": 4.33, "c": 17.217}, "sites": [["Ca", "2a", 0, 0, 0], ["La", "2b", 0, 0, 0.25], ["Ni", "4f", "1/3", "2/3", 0.1278], ["Sb", "4f", "1/3", "2/3", 0.6211]], "relaxed_in": "r²SCAN", "starting_structure": "a calculated one, made by putting other elements into a structure from the Materials Project or the Crystallography Open Database and relaxing it with the learned potential PET-OMat"}, "ground_state": {"method": "r²SCAN", "program": "dft", "energy_above_hull_meV_per_atom": 45, "magnetic_order": "none"}, "notes_on_the_results": {"notes": ["By Löwdin's projections, Sb's valence shell holds 1.54 s and 3.98 p electrons, of which the p orbital along the axis of Vzz holds 1.40 electrons, and the two across it 1.29 each on average. These counts move charge from anions to cations, so they compare only between sites with like neighbours, and to about 0.03 electron. In our tests an imbalance of under 0.2 electron followed the gradient poorly. In a few test crystals an s electron was worth about −19 mm/s of shift, and a p electron +1."]}, "run_times": {"this_property": ["r²SCAN single point with electric field gradients (12 atoms, 900 k-points): 22 s on 16 vCPUs (Intel Xeon).", "r²SCAN single point with electric field gradients (12 atoms, 432 k-points): 48 s on 4 vCPUs (Intel Xeon).", "r²SCAN single point (12 atoms, 432 k-points): 75 s on 4 vCPUs (Intel Xeon).", "Together these used 14 vCPU-minutes."]}}